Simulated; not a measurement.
{"formula": "Na5Pr4Si4O16F", "space_group": "I-4", "property": "electric field gradients and quadrupole couplings", "method": {"name": "r²SCAN", "program": "our DFT code", "known_error": "In our tests on 74 crystals, 83 quadrupole couplings of various elements lay typically 10% from the measured ones, and within 25% four times in five, though small ones can be far off."}, "notes": ["The gradients are for atoms at rest. Vzz is the tensor's principal value of largest size. A coupling is the size of eQVzz/h, for the isotope's tabulated quadrupole moment Q (Stone, IAEA, INDC(NDS)-0833, 2021). A site's number counts its element's sites in the structure's order.", "Any hyperfine field from the 4f moments of Pr is left out.", "The remaining notes are on the crystal's structure and ground state.", "Pr is calculated as trivalent, with its 4f electrons held in the core, so their moment and levels are left out. Its PAW file is pslibrary's, regenerated with an added f projector that was set by agreement with VASP.", "Pr's filled 4f level can really lie above the anions' bands, and narrow the gap greatly.", "The gap in r²SCAN is usually too narrow, unless a real 4f level lies inside it."], "values": {"sites": {"Na1": {"Vzz_1e21_V_per_m2": 0.081, "asymmetry": 0.0, "Vzz_axis": "along c (towards a neighbouring F)", "isotope": "23Na", "quadrupole_coupling_size_MHz": 0.205, "highest_NQR_line_MHz": 0.102}, "Na2": {"Vzz_1e21_V_per_m2": 0.51, "asymmetry": 0.44, "Vzz_axis": "at 70° to its shortest bond (to O)", "isotope": "23Na", "quadrupole_coupling_size_MHz": 1.29, "highest_NQR_line_MHz": 0.664}, "Pr": {"Vzz_1e21_V_per_m2": null}, "Si": {"Vzz_1e21_V_per_m2": 0.99, "asymmetry": 0.32}, "O1": {"Vzz_1e21_V_per_m2": 3.57, "asymmetry": 0.25, "isotope": "17O", "quadrupole_coupling_size_MHz": 2.21, "highest_NQR_line_MHz": 0.655}, "O2": {"Vzz_1e21_V_per_m2": 3.58, "asymmetry": 0.1, "isotope": "17O", "quadrupole_coupling_size_MHz": 2.22, "highest_NQR_line_MHz": 0.664}, "O3": {"Vzz_1e21_V_per_m2": 3.6, "asymmetry": 0.46, "isotope": "17O", "quadrupole_coupling_size_MHz": 2.23, "highest_NQR_line_MHz": 0.643}, "O4": {"Vzz_1e21_V_per_m2": 3.88, "asymmetry": 0.38, "isotope": "17O", "quadrupole_coupling_size_MHz": 2.4, "highest_NQR_line_MHz": 0.702}, "F": {"Vzz_1e21_V_per_m2": -2.87, "asymmetry": 0.0}}}, "structure": {"cell": {"a": 12.019, "c": 5.495}, "sites": [["Na", "2a", 0, 0, 0], ["Na", "8g", 0.0885, 0.3947, 0.4839], ["Pr", "8g", 0.1177, 0.8155, 0.48], ["Si", "8g", 0.1008, 0.2478, 0.991], ["O", "8g", 0.0371, 0.2183, 0.7378], ["O", "8g", 0.0452, 0.1832, 0.22], ["O", "8g", 0.1052, 0.3825, 0.0333], ["O", "8g", 0.2018, 0.7715, 0.0493], ["F", "2b", 0, 0, 0.5]], "relaxed_in": "r²SCAN", "starting_structure": "a calculated one from the Materials Project"}, "ground_state": {"method": "r²SCAN", "program": "our DFT code", "energy_above_hull_meV_per_atom": 0, "magnetic_order_without_4f_moments": "none"}, "notes_on_the_results": {"notes": ["In 10²¹ V/m², Vzz comes out as −12.0 (asymmetry 0.52) at Pr. That isn't given as a value, since the 4f electrons are frozen as a round shell, which leaves out their own gradient."]}, "run_times": {"this_property": ["Our DFT code, r²SCAN single point with electric field gradients (30 atoms, 160 k-points): 15 s on 16 vCPUs (AMD EPYC)."]}}